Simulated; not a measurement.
{"formula": "VPdAu", "space_group": "C2/c", "property": "Bader charges", "method": {"name": "r²SCAN, with Bader's analysis of the density", "program": "our DFT code", "known_error": "In our tests on over 100 crystals, our DFT code's and VASP's mean charges of an element differed by 0.01 e in the median, and by about 0.3 e at most, in perchlorates, where our DFT code's match a calculation with all the electrons."}, "notes": ["A Bader charge is not an oxidation state: in a salt it's usually smaller, and in an alloy it also counts how the atoms share the space.", "Our own script averages the atoms' charges, and gives any maximum of the density on a bond between two like atoms of a non-metal or metalloid to those atoms.", "Electrons between the atoms, as in an electride, count as an atom's unless the density has a maximum there.", "The values leave out spin–orbit coupling.", "The remaining notes are on the crystal's structure and ground state.", "r²SCAN can give a metal moments that are too large, or that the real one lacks, and can choose the wrong order.", "r²SCAN's large moments on V made several metals' volumes over 5% too large in our tests."], "caution": "The crystal's structure or ground state is in some doubt; see the notes after the results.", "structure": {"cell": {"a": 4.841, "b": 8.324, "c": 4.921, "beta": 109.76}, "sites": [["V", "4e", 0, 0.0908, 0.25], ["Pd", "4e", 0, 0.4224, 0.25], ["Au", "4e", 0, 0.7579, 0.25]], "relaxed_in": "r²SCAN", "starting_structure": "a calculated one from the Alexandria database"}, "values": {"mean_charges_e": {"V": 1.17, "Pd": -0.46, "Au": -0.7}, "mean_basin_volumes_Å3": {"V": 10.8, "Pd": 16.8, "Au": 19.1}}, "ground_state": {"method": "r²SCAN", "program": "our DFT code", "energy_above_hull_meV_per_atom": 57, "magnetic_order": "antiferromagnetic"}, "notes_on_the_results": {"notes": ["The remaining notes are on the crystal's structure and ground state.", "The crystal lies 57 meV per atom above another structure of this formula, one from Alexandria in space group C2/c too but with its atoms arranged differently.", "A non-collinear magnetic order, of which none was calculated, is likely to be lower.", "In its magnetic order, a distortion strains the crystal by up to 0.3% and shifts atoms by up to 0.02 Å, which is averaged out in the structure that is given."]}, "run_times": {"this_property": ["Our DFT code, r²SCAN single point with Bader charges (12 atoms, 486 k-points, spin-polarised): 73 s on 16 vCPUs (AMD EPYC)."]}}